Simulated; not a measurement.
{"series": "A molecule breaks one of a surface atom's bonds (the proton's relay: none; the surface: β-Si₃N₄(0001) with 6.0 OH and 6.0 NH per nm²; the site: 1; the bond: to OH; the atom's end groups: (OH); the atom's bonds to the solid: 3)", "what_changes": "the etchant", "about": "These values are gathered from the members' own records, and the series may have further members that aren't given here. A pair of members is compared in the methods that have both. The methods disagree on it if two put it in opposite orders, each by more than any stated margin, and it's otherwise too close to tell if one is within that margin. Signs are counted likewise. A percentage is null where the mean size is within the margin. Agreement between methods doesn't show that they're right.", "quantities": [{"quantity": "the adsorption energy, in eV", "methods_and_checks": [{"for": ["HCl"], "about": "Plane-wave PAW DFT on slabs in VASP 6.6.1, with no zero-point terms. A learned potential proposed the structures, r²SCAN+rVV10 converged them, and any other method is a single point on those. Where 17 saddles from the same search were set against experiments, mostly for small molecules on silicon and metals, r²SCAN+rVV10's energy from the gas was off by 0.38 eV on average (70% of their mean size), and too low in 16. Against seven measured activation energies of eliminations from silanes, halodisilanes and germanes in the gas, r²SCAN+rVV10 with zero-point terms was off by 0.18 eV on average (8%), and missed our mark on the changes between like reactions (0.28 eV off, or about 100% of their mean size). On those molecules ωB97M-V (7%) and CCSD(T) (5%) met our marks. The highest step of one atom's removal didn't predict the measured activation energies of eight whole etches of Si and SiO₂, and missed our mark. Three of those, all by halogens or their atoms, had a stage for which no path to a stable product was found, and the other five were off by 0.8 eV on average (about 80%). These checks, and any counts of repeated searches, are from calculations in our DFT code, another code. The quickest 26 of 28 steps that were searched afresh in both codes had the same sort of outcome, though in one a search found only a part of the path. Their r²SCAN+rVV10 barriers and other energies differed by a mean 0.018 eV (under 2%), and by at most 0.05 eV but for two reaction energies (0.13 and 0.28 eV), whose searches probably found different products. The other 2 weren't compared. RPBE has no dispersion term, so can put a state that dispersion binds, as it does a large adsorbed molecule, far too high. The methods' agreement is therefore also counted without it. A value “on a cluster” is a hybrid's on the slab, corrected to the named method on a cluster that is cut from it, and so isn't independent of that hybrid's."}, {"for": ["HF"], "about": "Plane-wave PAW DFT on slabs in VASP 6.6.1, with no zero-point terms. A learned potential proposed the structures, r²SCAN+rVV10 converged them, and any other method is a single point on those. Where 17 saddles from the same search were set against experiments, mostly for small molecules on silicon and metals, r²SCAN+rVV10's energy from the gas was off by 0.38 eV on average (70% of their mean size), and too low in 16. Against seven measured activation energies of eliminations from silanes, halodisilanes and germanes in the gas, r²SCAN+rVV10 with zero-point terms was off by 0.18 eV on average (8%), and missed our mark on the changes between like reactions (0.28 eV off, or about 100% of their mean size). On those molecules ωB97M-V (7%) and CCSD(T) (5%) met our marks. The highest step of one atom's removal didn't predict the measured activation energies of eight whole etches of Si and SiO₂, and missed our mark. Three of those, all by halogens or their atoms, had a stage for which no path to a stable product was found, and the other five were off by 0.8 eV on average (about 80%). These checks, and any counts of repeated searches, are from calculations in our DFT code, another code. The quickest 26 of 28 steps that were searched afresh in both codes had the same sort of outcome, though in one a search found only a part of the path. Their r²SCAN+rVV10 barriers and other energies differed by a mean 0.018 eV (under 2%), and by at most 0.05 eV but for two reaction energies (0.13 and 0.28 eV), whose searches probably found different products. The other 2 weren't compared. RPBE has no dispersion term, so can put a state that dispersion binds, as it does a large adsorbed molecule, far too high. The methods' agreement is therefore also counted without it."}], "members": [{"member": "HCl", "note": "Its own record lists a doubt. In its adsorbed complex a proton is shared or has passed to a base.", "r²SCAN+rVV10": -0.6, "CCSD(T) on a cluster": -0.38, "HSE06-D3(BJ)": -0.56, "rev-vdW-DF2": -0.5, "RPBE": 0.06, "ωB97M-V on a cluster": -0.47}, {"member": "HF", "note": "Its own record lists a doubt.", "r²SCAN+rVV10": -0.59, "HSE06-D3(BJ)": -0.52, "rev-vdW-DF2": -0.54, "RPBE": -0.26}], "agreement": {"margin": 0.03, "all methods but CCSD(T) on a cluster and RPBE and ωB97M-V on a cluster": {"on_each_member's_sign": {"agree": 2, "disagree": 0}, "on_each_pair's_order": {"agree": 0, "disagree": 1}}, "all methods": {"on_each_member's_sign": {"agree": 1, "disagree": 1}, "on_each_pair's_order": {"agree": 0, "disagree": 1}}, "HSE06-D3(BJ) against r²SCAN+rVV10": {"on_each_member's_sign": {"agree": 2, "disagree": 0}, "on_each_pair's_order": {"agree": 0, "disagree": 0, "too_close_to_tell": 1}, "mean_difference": 0.055, "mean_absolute_difference_as_percent_of_the_mean_size": 9.2, "mean_absolute_difference_in_changes_between_members_as_percent_of_their_mean_size": null}, "rev-vdW-DF2 against r²SCAN+rVV10": {"on_each_member's_sign": {"agree": 2, "disagree": 0}, "on_each_pair's_order": {"agree": 0, "disagree": 0, "too_close_to_tell": 1}, "mean_difference": 0.075, "mean_absolute_difference_as_percent_of_the_mean_size": 12.6, "mean_absolute_difference_in_changes_between_members_as_percent_of_their_mean_size": null}, "RPBE against r²SCAN+rVV10": {"on_each_member's_sign": {"agree": 1, "disagree": 1}, "on_each_pair's_order": {"agree": 0, "disagree": 0, "too_close_to_tell": 1}, "mean_difference": 0.495, "mean_absolute_difference_as_percent_of_the_mean_size": 83.2, "mean_absolute_difference_in_changes_between_members_as_percent_of_their_mean_size": null}}}, {"quantity": "the reaction energy, in eV", "methods_and_checks": [{"for": ["HCl"], "about": "Plane-wave PAW DFT on slabs in VASP 6.6.1, with no zero-point terms. A learned potential proposed the structures, r²SCAN+rVV10 converged them, and any other method is a single point on those. Where 17 saddles from the same search were set against experiments, mostly for small molecules on silicon and metals, r²SCAN+rVV10's energy from the gas was off by 0.38 eV on average (70% of their mean size), and too low in 16. Against seven measured activation energies of eliminations from silanes, halodisilanes and germanes in the gas, r²SCAN+rVV10 with zero-point terms was off by 0.18 eV on average (8%), and missed our mark on the changes between like reactions (0.28 eV off, or about 100% of their mean size). On those molecules ωB97M-V (7%) and CCSD(T) (5%) met our marks. The highest step of one atom's removal didn't predict the measured activation energies of eight whole etches of Si and SiO₂, and missed our mark. Three of those, all by halogens or their atoms, had a stage for which no path to a stable product was found, and the other five were off by 0.8 eV on average (about 80%). These checks, and any counts of repeated searches, are from calculations in our DFT code, another code. The quickest 26 of 28 steps that were searched afresh in both codes had the same sort of outcome, though in one a search found only a part of the path. Their r²SCAN+rVV10 barriers and other energies differed by a mean 0.018 eV (under 2%), and by at most 0.05 eV but for two reaction energies (0.13 and 0.28 eV), whose searches probably found different products. The other 2 weren't compared. RPBE has no dispersion term, so can put a state that dispersion binds, as it does a large adsorbed molecule, far too high. The methods' agreement is therefore also counted without it. A value “on a cluster” is a hybrid's on the slab, corrected to the named method on a cluster that is cut from it, and so isn't independent of that hybrid's."}, {"for": ["HF"], "about": "Plane-wave PAW DFT on slabs in VASP 6.6.1, with no zero-point terms. A learned potential proposed the structures, r²SCAN+rVV10 converged them, and any other method is a single point on those. Where 17 saddles from the same search were set against experiments, mostly for small molecules on silicon and metals, r²SCAN+rVV10's energy from the gas was off by 0.38 eV on average (70% of their mean size), and too low in 16. Against seven measured activation energies of eliminations from silanes, halodisilanes and germanes in the gas, r²SCAN+rVV10 with zero-point terms was off by 0.18 eV on average (8%), and missed our mark on the changes between like reactions (0.28 eV off, or about 100% of their mean size). On those molecules ωB97M-V (7%) and CCSD(T) (5%) met our marks. The highest step of one atom's removal didn't predict the measured activation energies of eight whole etches of Si and SiO₂, and missed our mark. Three of those, all by halogens or their atoms, had a stage for which no path to a stable product was found, and the other five were off by 0.8 eV on average (about 80%). These checks, and any counts of repeated searches, are from calculations in our DFT code, another code. The quickest 26 of 28 steps that were searched afresh in both codes had the same sort of outcome, though in one a search found only a part of the path. Their r²SCAN+rVV10 barriers and other energies differed by a mean 0.018 eV (under 2%), and by at most 0.05 eV but for two reaction energies (0.13 and 0.28 eV), whose searches probably found different products. The other 2 weren't compared. RPBE has no dispersion term, so can put a state that dispersion binds, as it does a large adsorbed molecule, far too high. The methods' agreement is therefore also counted without it."}], "members": [{"member": "HCl", "note": "Its own record lists a doubt. In its adsorbed complex a proton is shared or has passed to a base.", "r²SCAN+rVV10": 0.33, "CCSD(T) on a cluster": 0.31, "HSE06-D3(BJ)": 0.22, "rev-vdW-DF2": 0.29, "RPBE": 0.31, "ωB97M-V on a cluster": 0.27}, {"member": "HF", "note": "Its own record lists a doubt.", "r²SCAN+rVV10": -0.32, "HSE06-D3(BJ)": -0.26, "rev-vdW-DF2": -0.28, "RPBE": -0.41}], "agreement": {"margin": 0.03, "all methods but CCSD(T) on a cluster and RPBE and ωB97M-V on a cluster": {"on_each_member's_sign": {"agree": 2, "disagree": 0}, "on_each_pair's_order": {"agree": 1, "disagree": 0}}, "all methods": {"on_each_member's_sign": {"agree": 2, "disagree": 0}, "on_each_pair's_order": {"agree": 1, "disagree": 0}}, "HSE06-D3(BJ) against r²SCAN+rVV10": {"on_each_member's_sign": {"agree": 2, "disagree": 0}, "on_each_pair's_order": {"agree": 1, "disagree": 0}, "mean_difference": -0.025, "mean_absolute_difference_as_percent_of_the_mean_size": 26.2, "mean_absolute_difference_in_changes_between_members_as_percent_of_their_mean_size": 26.2}, "rev-vdW-DF2 against r²SCAN+rVV10": {"on_each_member's_sign": {"agree": 2, "disagree": 0}, "on_each_pair's_order": {"agree": 1, "disagree": 0}, "mean_difference": 0.0, "mean_absolute_difference_as_percent_of_the_mean_size": 12.3, "mean_absolute_difference_in_changes_between_members_as_percent_of_their_mean_size": 12.3}, "RPBE against r²SCAN+rVV10": {"on_each_member's_sign": {"agree": 2, "disagree": 0}, "on_each_pair's_order": {"agree": 1, "disagree": 0}, "mean_difference": -0.055, "mean_absolute_difference_as_percent_of_the_mean_size": 16.9, "mean_absolute_difference_in_changes_between_members_as_percent_of_their_mean_size": 10.8}}}]}